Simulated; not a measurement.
{"formula": "Cs2MgCrS4", "space_group": "Fddd", "property": "relaxed structure and formation energy", "method": {"name": "r²SCAN+rVV10", "program": "dft"}, "notes": ["A learned potential took the relaxation's first steps, and DFT finished it. No distortion of lower symmetry was looked for, except any that an order of spins or orbitals brings, so the crystal may be unstable against one.", "The hull is built from a list of measured and predicted phases of these elements, in the same method. Most of those were relaxed by a learned potential and then loosely by DFT, which in a few left the potential's cell as it was.", "In our tests the cohesive energies of 22 transition metals missed by 0.4 eV per atom on average, and a compound carries its elements' errors in proportion.", "Our list of phases has no other structure of this formula, so none was compared.", "Its gap is called direct or indirect in the zone of the magnetic cell, which is twice as large as the crystal's primitive cell and folds its bands.", "Without a U, the gap in r²SCAN+rVV10 of a compound with moments on an open d shell can be several times too narrow.", "r²SCAN+rVV10 can choose the wrong magnetic order, or give one to a crystal that really has none."], "values": {"formation_energy_eV_per_atom": -1.285, "energy_above_hull_meV_per_atom": 73, "cohesive_energy_eV_per_atom": 3.71, "band_gap_eV": 1.26, "gap_is_direct": false, "least_direct_gap_eV": 1.28, "density_g_per_cm3": 3.18, "volume_Å3_per_atom": 30.73, "magnetic_order": "antiferromagnetic", "kind_of_order_is_decided_in_this_method": true, "net_moment_μB_per_formula_unit": 0.0, "dimensions_of_bonding": 3, "is_polar": false, "nearest_neighbours_Å": {"Cr–S": 2.19, "Mg–S": 2.41, "Cs–S": 3.55}, "neighbours": {"Cs": "8 S at 3.55 to 3.83 Å", "Mg": "4 S at 2.41 Å [MgS₄ tetrahedron, angles 94 to 118°]", "Cr": "4 S at 2.19 Å [CrS₄ tetrahedron]", "S": "1 Cr at 2.19 Å, 1 Mg at 2.41 Å and 4 Cs at 3.55 to 3.83 Å"}, "shortest_distances_of_other_pairs_Å": {"Mg–Cr": 2.94}, "lowest_mixture_of_other_formulas": [{"formula": "Cs2Mg3S4", "space_group": "Ibam", "share_of_atoms": 0.375, "formation_energy_eV_per_atom": -1.639, "structure_is_by_analogy": true}, {"formula": "Cs3CrS4", "space_group": "Pnma", "share_of_atoms": 0.3, "formation_energy_eV_per_atom": -1.216, "structure_is_from": "Alexandria"}, {"formula": "CsCr3S5", "space_group": "C2/m", "share_of_atoms": 0.263, "formation_energy_eV_per_atom": -1.2, "structure_is_by_analogy": true}, {"formula": "Cs2S3", "space_group": "Cmc2_1", "share_of_atoms": 0.062, "formation_energy_eV_per_atom": -1.021, "structure_is_from": "the Materials Project"}], "energy_above_that_mixture_meV_per_atom": 73}, "structure": {"origin_choice": 2, "cell": {"a": 5.885, "b": 13.647, "c": 24.489}, "sites": [["Cs", "16g", 0.125, 0.125, 0.3008], ["Mg", "8a", 0.125, 0.125, 0.125], ["Cr", "8b", 0.125, 0.125, 0.625], ["S", "32h", 0.0959, 0.2824, 0.8246]], "relaxed_in": "r²SCAN+rVV10", "before_relaxation": {"source": "a calculated one from the Alexandria database", "space_group": "Fddd", "origin_choice": 2, "cell": {"a": 5.924, "b": 14.22, "c": 25.187}, "sites": [["Cs", "16g", 0.125, 0.125, 0.3019], ["Mg", "8a", 0.125, 0.125, 0.125], ["Cr", "8b", 0.125, 0.125, 0.625], ["S", "32h", 0.0947, 0.285, 0.826]]}}, "notes_on_the_results": {"notes": ["Through its 4 S, Mg shares edges with 2 Cr. Through its 4 S, Cr shares edges with 2 Mg. That count leaves out Cs.", "The formation energy is relative to bcc Cs, hcp Mg, antiferromagnetic bcc Cr and orthorhombic S₈."], "on_the_method": {"known_error": "On compounds with a large volume per atom in our tests, it missed measured formation enthalpies by 0.06 eV per atom and volumes by 1.7% on average. Its competing phases and elements may have used any of our builds. Put on one zero, their energies agreed within 0.13 meV per atom in nine of ten, but about one magnetic run in fifty ended in another state."}}, "run_times": {"relaxation_and_ground_state": ["The learned potential PET-OMat, first guess at the structure, which DFT may not use (16 atoms): 10 s on 4 vCPUs (AMD EPYC).", "r²SCAN+rVV10 single point, 6 runs (16 atoms): from 9 s (15 k-points, light settings) to 30 s (24 k-points, spin-polarised, light settings) on 4 vCPUs, summing to 1.9 min.", "r²SCAN+rVV10 single point, 7 runs (spin-polarised): from 18 s (16 atoms, 120 k-points) to 37 s (32 atoms, 60 k-points) on 16 vCPUs, summing to 3.0 min.", "r²SCAN+rVV10 relaxation (16 atoms, 20 k-points, spin-polarised, 6 steps): 19 s on 16 vCPUs (Intel Xeon).", "r²SCAN+rVV10 single point with band energies, 2 runs (32 atoms, 60 k-points, spin-polarised): 2.3 min (bands at 45 k-points) and 4.0 min (bands at 84 k-points) on 16 vCPUs (Intel Xeon).", "Together these used 2.7 vCPU-hours."]}}